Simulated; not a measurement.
{"formula": "Tl3Tm2BiSe6", "space_group": "C2/m", "property": "effective masses", "method": {"name": "r²SCAN+rVV10 without spin–orbit coupling or phonons, as the bare bands' conductivity masses, averaged over each edge's carriers at 300 K", "program": "Our DFT code and BoltzTraP2 26.3.1 (and our DFT code for the ground state's spin–orbit coupling)", "known_error": "We have no test with 4f electrons in the core, and in our tests on two lead chalcogenides, of whose gaps spin–orbit coupling takes much, masses without it were about four times the measured ones or more."}, "notes": ["A carrier's mass is the harmonic mean over directions.", "The distance to the next band is the least at one k-point, among the states within 0.1 eV of the edge.", "Real 4f levels, which are left out, can lie within the gap, and then take the place of a band edge.", "Coordinates of k are in the reciprocal axes of the conventional cell.", "The remaining notes are on the crystal's structure and ground state.", "Tm is calculated as trivalent, with its 4f electrons held in the core, so their moment and levels are left out. Its PAW file is pslibrary's, regenerated with an added f projector that was set by agreement with VASP.", "Tm's empty 4f level may really lie below the conduction band, and narrow the gap.", "Without spin–orbit coupling, the gap in r²SCAN+rVV10 of a compound of Pb, Bi or Po can be far wider than the real one, as it is in PbTe and Bi₂Te₃.", "With spin–orbit coupling a gap in r²SCAN+rVV10 is usually too narrow, so it needn't be nearer the real one than the gap without."], "caution": "Some of these results are doubtful; see the notes after them.", "values": {"electron_mass_mₑ": 0.27, "electron_masses_by_direction_mₑ": {"along [10−1]": 0.19, "across that direction": 0.35}, "electron_density_of_states_mass_mₑ": 0.46, "effective_density_of_conduction_states_at_300_K_per_cm3": 7.8e+18, "conduction_bottom_at": "zone-boundary point k = (0, 1, 0)", "distance_to_the_next_conduction_band_eV": 0.84, "hole_mass_mₑ": 0.34, "hole_masses_by_direction_mₑ": {"at 3° from the normal to the ab plane": 0.21, "at 3° from a": 0.49, "along b": 0.51}, "hole_density_of_states_mass_mₑ": 0.37, "effective_density_of_valence_states_at_300_K_per_cm3": 5.6e+18, "valence_top_at": "zone-boundary point k = (0, 0, 0.5)", "distance_to_the_next_valence_band_eV": 1.07}, "structure": {"cell": {"a": 7.163, "b": 12.407, "c": 8.014, "beta": 107.3}, "sites": [["Tl", "2a", 0, 0, 0], ["Tl", "4g", 0, 0.3358, 0], ["Tm", "4h", 0, 0.167, 0.5], ["Bi", "2d", 0, 0.5, 0.5], ["Se", "4i", 0.2236, 0, 0.7057], ["Se", "8j", 0.2416, 0.3276, 0.7074]], "relaxed_in": "r²SCAN+rVV10", "starting_structure": "a calculated one from the Alexandria database"}, "ground_state": {"method": "r²SCAN+rVV10", "program": "Our DFT code, and our DFT code for spin–orbit coupling", "energy_above_hull_meV_per_atom": 2, "magnetic_order_without_4f_moments": "none"}, "notes_on_the_results": {"notes": ["Spin–orbit coupling, which is left out, takes much of r²SCAN+rVV10's gap, so the real masses may be far from these, and even several times lighter.", "Spin–orbit coupling, which is left out, may take much of so narrow a gap or invert it, which would make these masses false.", "The remaining notes are on the crystal's structure and ground state.", "The earlier builds can't add it with PAW files that hold 4f electrons in the core. The two runs' gaps are 0.44 eV with the coupling and 0.84 eV without it, and the gap that is given adds that change to the ground state's own."]}, "run_times": {"this_property": ["Our DFT code, r²SCAN+rVV10 single point with band energies, 6 runs (12 atoms, 30 k-points): from 23 s (bands at 55 k-points) to 71 s (bands at 320 k-points) on 16 vCPUs, summing to 3.6 min.", "BoltzTraP2, band interpolation and Boltzmann transport (12 atoms, 2 bands, 693 irreducible k-points): 23 s on 4 vCPUs (Intel Xeon).", "Together these used 60 vCPU-minutes."]}}